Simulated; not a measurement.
{"formula": "CrFe6Ge", "space_group": "P4/mmm", "property": "surface energy and work function", "of": {"face": "(1 0 1)", "terminations": ["half a plane of Fe, with 2 Fe at 0.83 Å and 2 Fe at 1.66 Å beneath it as cut", "half a plane of Fe, with CrGe at 0.83 Å beneath it as cut"]}, "method": {"name": "r²SCAN on a slab", "program": "dft", "known_error": "In our r²SCAN tests on four faces of Fe and Ni, work functions were 0.25 to 1.0 eV too low, and Fe's mean surface energy matched measurement; other magnets' are untested."}, "notes": ["The slab was started in the crystal's magnetic order, and no other was tried at the face.", "The surface stress is rough: in our test on one face of a metal, it went from 0.8 to 1.9 N/m with the mesh and the thickness.", "The moments are sizes, for each element's outermost atoms, however deep those lie. Each is within a sphere whose radius is about 0.4 of its atom's shortest bond, so a change in that bond at the face changes the value by that alone.", "The cut leaves half of one plane on each side, and a face that ends in a whole plane can have very different values.", "The slab's two sides differ, so its energy and stress are their means, and any pair of numbers is in the order of the terminations.", "The slab is bare and stoichiometric. A learned potential (PET-OMat) chose its cut and starting positions, from which r²SCAN relaxed it, with its middle held. A reconstruction may have been missed, and no other thickness was tried.", "The remaining notes are on the crystal's structure and ground state.", "r²SCAN puts the magnetic metals Cr, Fe and Co too low in energy beside many of their compounds, so one that has been made can seem unstable, most of all where that element is among its competing phases.", "r²SCAN can give a metal moments that are too large, or that the real one lacks, and can choose the wrong order."], "values": {"mean_surface_energy_J_per_m2": 2.16, "work_function_eV": [3.97, 4.3], "mean_tensile_surface_stress_averaged_over_directions_N_per_m": 1.2, "outer_atoms_move_out_from_slab_middle_A": [{"Fe": -0.25}, {"Fe": -0.24}], "moment_within_spheres_of_topmost_atoms_μB": [{"Fe": 3.06, "Cr": 2.3}, {"Fe": 2.91, "Cr": 3.27}], "their_moment_within_spheres_in_the_crystal_μB": [{"Fe": 2.54, "Cr": 2.5}, {"Fe": 2.54, "Cr": 2.5}]}, "structure": {"cell": {"a": 4.116, "c": 5.65}, "sites": [["Cr", "1a", 0, 0, 0], ["Fe", "1b", 0, 0, 0.5], ["Fe", "1c", 0.5, 0.5, 0], ["Fe", "4i", 0, 0.5, 0.2493], ["Ge", "1d", 0.5, 0.5, 0.5]], "relaxed_in": "r²SCAN", "starting_structure": "a calculated one from the Open Quantum Materials Database", "slab": {"atoms": 32, "thickness_A": 13.3, "surface_cell": {"a": 4.12, "b": 6.99, "gamma": 90.0}}}, "ground_state": {"method": "r²SCAN", "program": "dft", "energy_above_hull_meV_per_atom": 116, "magnetic_order": "ferrimagnetic"}, "notes_on_the_results": {"notes": ["The cut breaks 41.7 Fe–Fe (2.49 to 2.91 Å), 24.3 Fe–Ge (2.50 to 2.91 Å) and 17.4 Cr–Fe (2.49 to 2.91 Å) bonds per nm², for the two new faces together.", "Another cut of this face gives 2.19 J/m², as the mean of its two sides.", "Another cut of this face gives 2.17 J/m²."]}, "run_times": {"this_property": ["The learned potential PET-OMat, first guess at the structure, which DFT may not use (8 atoms): 8 s on 4 vCPUs (Intel Xeon).", "The learned potential PET-OMat, screening and relaxations of candidate slabs, 3 runs (at most 96 atoms): from 21 s (1 face) to 2.5 min (13 faces) on 16 vCPUs, summing to 3.7 min.", "r²SCAN relaxation in a fixed cell, 5 runs (spin-polarised, cell with vacuum): from 84 s (16 atoms, 81 k-points, 10 steps) to 4.4 min (32 atoms, 54 k-points, 5 steps) on 16 vCPUs, summing to 14 min.", "r²SCAN single point, 9 runs (spin-polarised): from 21 s (8 atoms, 2,240 k-points) to 4.4 min (32 atoms, 112 k-points, cell with vacuum) on 16 vCPUs, summing to 16 min.", "Together these used 9.0 vCPU-hours.", "These runs were for 5 cuts of its faces together."]}}